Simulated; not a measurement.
{"formula": "Y2SiO5", "space_group": "C2/c", "property": "the electronic and static permittivities, Born charges and optical vibrations at Γ", "method": {"name": "the dielectric response, starting from the crystal as relaxed in r²SCANh", "program": "our DFT code", "run_in": "r²SCANh", "as_run": ["Our DFT code calculated the response to a field and the vibrations at Γ by perturbation theory in r²SCANh, for the relaxed crystal. The force constants come from a coarser k-mesh than usual, and are corrected by the change that r²SCAN shows between the two."], "by_quantity": ["birefringence: r²SCANh, of the electrons alone, at long wavelengths; in size", "refractive index: r²SCANh, of the electrons alone, at long wavelengths"], "in_general": "Perturbation theory gives the electronic permittivity and, except in most magnets, the Born charges. Where it can't take the ground state's functional, another stands in. Harmonic vibrations give the ions' part. Against measurements, r²SCAN's electronic permittivity was typically 5% off (HSE06's 2%), at worst 31% high or 66% low, and the top frequency 3%. Across 120 crystals, r²SCAN's static permittivity was typically 4% off below 20, and 21% above. Our DFT code gives the electrons' response and force constants. A repeat uses VASP. Our own scripts take slopes where runs give only forces or Berry phases, impose symmetry and sum rules, find the modes, and apply Gonze and Lee's formulas."}, "notes": ["Our DFT code calculated the response to a field and the vibrations at Γ by perturbation theory in r²SCANh, for the relaxed crystal. The force constants come from a coarser k-mesh than usual, and are corrected by the change that r²SCAN shows between the two."], "structure": {"cell": {"a": 14.407, "b": 6.726, "c": 10.41, "beta": 122.22}, "sites": [["Y", "8f", 0.0367, 0.2446, 0.4653], ["Y", "8f", 0.1415, 0.1232, 0.8352], ["Si", "8f", 0.1814, 0.4096, 0.3074], ["O", "8f", 0.0178, 0.0952, 0.8974], ["O", "8f", 0.0898, 0.4982, 0.1418], ["O", "8f", 0.1191, 0.2136, 0.3204], ["O", "8f", 0.2037, 0.1464, 0.6752], ["O", "8f", 0.2006, 0.4319, 0.937]], "relaxed_in": "r²SCANh", "starting_structure": "a measured one from the Crystallography Open Database"}, "values": {"electronic_permittivity": 3.19, "static_permittivity": 10.7, "refractive_index": 1.786, "birefringence": 0.024, "lowest_optical_vibration_at_Γ_in_cm⁻¹": 60, "highest_vibration_at_Γ_without_the_longitudinal_shift_in_cm⁻¹": 1007, "highest_vibration_at_Γ_with_the_longitudinal_shift_in_cm⁻¹": 1064}, "notes_on_the_results": {"notes": ["Electronic permittivity ε∞, with the ions held: 3.16 along b, and from 3.16 to 3.25 in the plane of a and c, with a mean of 3.19. Well below the gap and above the vibrations, the mean gives a refractive index of 1.786, and the birefringence is 0.024.", "Born charges in e, as means over directions, with their range over an element's sites: Y +3.68 to +3.72, Si +3.23, O −2.36 to −2.04.", "Static permittivity, with the ions free and the cell held: 10.7 along b, and from 9.70 to 11.6 in the plane of a and c, with a mean of 10.7. Of the 7.47 that the ions add to the mean, 0.98 comes from the vibration at 216 cm⁻¹ (kinetic energy 71% O and 26% Y) and 0.64 from that at 310 cm⁻¹ (85% O and 13% Y). The lowest vibration that adds 0.1 or more is at 60 cm⁻¹ (62% Y and 34% O), and adds 0.28. The polar vibrations' mean frequency, weighted by what each adds and taken over inverse squares, is 194 cm⁻¹.", "Optical vibrations at Γ, without the longitudinal shift, run from 60 to 1007 cm⁻¹, and number 93. The lowest one's kinetic energy is 62% Y and 34% O, and the highest one's 59% O and 40% Si. With the field that a long polar wave brings, the highest frequency in any direction is 1064 cm⁻¹."]}, "run_times": {"this_calculation": ["Our DFT code, r²SCANh DFPT Γ-point phonons with their ground state (32 atoms, 12 k-points): 53 min on 32 vCPUs (Intel Xeon).", "Our DFT code, r²SCAN DFPT Γ-point phonons with their ground state, 2 runs (32 atoms): 10 min (12 k-points) and 22 min (30 k-points) on 16 vCPUs (Intel Xeon).", "Our DFT code, r²SCANh single point (32 atoms, 12 k-points): 1.8 min on 16 vCPUs (Intel Xeon).", "Our DFT code, r²SCANh DFPT permittivity and Born charges with their ground state (32 atoms, 12 k-points): 7.0 min on 32 vCPUs (Intel Xeon).", "Together these used 41 vCPU-hours."]}}